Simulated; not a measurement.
{"stack_from_the_bottom_up": "Ru(0001) | about 7.5 Si atoms per nm² | Ru(0001)", "subject": "The electrical resistance and the adhesion of a join that holds foreign atoms, such as an etch, a precursor or the air leaves, as at the floor of a via in a chip's wiring.", "series": ["Conductors on both sides of about 7.5 Si atoms per nm² (what changes is the conductor)", "Si between two crystals of Ru(0001) (what changes is its amount)", "About 7.5 foreign atoms per nm² between two crystals of Ru(0001) (what changes is their element)"], "method": {"structure": "Plane-wave PAW r²SCAN in our DFT code, at 0 K, with a smooth cutoff centred on 450 eV and no spin–orbit coupling. The slab has 90 atoms and 57 Å², with vacuum beyond it and a dipole correction. Its crystals share one plane lattice, at which each bulk was relaxed along the normal. Each lead's outer planes keep that bulk's spacing, and the upper ones move as one block. The rest was relaxed with 12 k-points in the plane and 0.2 eV of Gaussian smearing, without spin.", "search": "The learned potentials PET-MAD-XS and PET-MAD proposed forms, in 2,070 relaxations and short anneals. Those varied each crystal's translation and twin, the foreign atoms' places, and the number of each lead's atoms at its face (by whole formula units), which come from or go to its bulk. The first, independent searches ended 0.00, 0.03, 0.04 and 0.09 J/m² over PET-MAD's lowest, and others went on from their forms, so a lower one may well exist. r²SCAN relaxed 13 forms, and the lowest that kept both leads' crystals whole is given. The faces, their orientation and the repeat were chosen, and the foreign atoms were kept at the join and from forming a gas's molecules, so their loss wasn't tried.", "resistance": "Landauer transmission at zero bias between two semi-infinite perfect crystals, from plane-wave PAW DFT in our DFT code, in r²SCAN, PBEsol and LAK (the meta-GGA of Lebeda, Aschebrock and Kümmel), all on one structure. The junction's potential comes from a slab of 189 atoms, with about 15 Å or more of each crystal, k-points that span 38 Å or more, a Gaussian smearing of 0.1 eV and no search for lower electronic states. Each crystal's potential comes from a bulk run of its own. The plane waves fade out smoothly around 450 eV in r²SCAN, 360 eV in PBEsol and 570 eV in LAK. The conductance per area, G, is averaged over the electrons' energies at 300 K, with the atoms at rest, and is summed over 100 inequivalent k-points in r²SCAN, on a fixed mesh of 14×14. With G₁ and G₂ the perfect crystals' ballistic conductances, the specific resistance is 1/G − (1/G₁ + 1/G₂)/2, a formula that takes the arriving electrons' directions to be randomised. 1 fΩ m² is 10⁻¹⁵ Ω m².", "adhesion": "The work of separation is the least that was found for a cut at the join, with the foreign atoms free to take any place on either face, so a fast crack may need more. The leads' atoms only relax after each such move, though that can rebuild a face. None comes from or goes to the bulk on parting, so the faces keep any vacancies of the join. The potentials relaxed 755 partings, and r²SCAN their best 6. Those came from two independent searches, whose works agreed within 0.01 J/m². They tried other places for the foreign atoms only in cuts that ran among them or within about a plane of the nearest, though then from any depth, and only relaxed the other cuts. Each half keeps the stack's plane lattice, and was shaken and relaxed by r²SCAN, with no other search for reconstructions. The energies are single points with 28 k-points and 0.15 eV of smearing, extrapolated to none, each with a search for lower electronic states, which tries other magnetic orders in r²SCAN only. PBEsol and RPBE use r²SCAN's structures, scaled evenly to their own mean volume of the two leads."}, "checks_and_errors": {"resistance": "This method missed its lab check. On sharp joins of 27 pairs of elemental metals, the main method differed from the resistances measured in cold, mostly sputtered multilayers by a factor of 1.8 on average, with 16 too high, and several off by over threefold. A magnet counted by a quarter of the sum of its two spins' resistances. Without the 4 pairs that mix most in those samples the mean factor was 1.6. Where two pairs' measurements differ by over 75%, it ordered them rightly 83% of the time. Through a layer of h-BN it was many orders of magnitude under the one measurement, whose transferred sheet may not have been in clean contact. We found no usable measurement for a conducting liner, a residue or a compound's join. As a second code, SIESTA with TBtrans repeated 88 of our smaller junctions in PBEsol, on the same structures and by the same formula. Of those, 53 had a liner or residue, and 81 were drawn at random. It gave no result on 2 more. It hadn't finished 2 more. Our DFT code's whole resistance differed from SIESTA's by a median 1.9%, and by at most 17%.", "adhesion": "Works of adhesion missed our lab check, on 12 similar pairs, nearly all with Cu. Clean cells at 0 K differed from the measurements, most of which were made hot, by 99% of their size on average (10 too high).", "our_tests_of_these_stacks": "In 12 stacks, longer leads with refined k-points moved the resistance by under 4%, but by 9% through graphene. In eight, denser k-points moved the work by under 1%. The structure is far less sure. Nearly tied forms have differed twofold in resistance. In ten such joins a repeat of 1.6 to 2 times the area, with nearly the same amount, changed the resistance by a median 11% and by up to 33%. It changed the work by a median 11% and by up to 43%, except that the weakest join's doubled. Those changes include any misses of the searches. In 12 drawn at random, a search of twice the effort from another seed ended over 0.01 J/m² lower twice and higher twice, by up to 0.09 J/m² (about 4% of a typical work). ", "limits": "A join with foreign atoms is in the lowest form that was found with the conductors' faces free to rearrange, and not as a process would leave it. Leads of one conductor are aligned or twinned, so their clean join has no ordinary grain boundary and little or no resistance, whereas two conductors' has its own. The repeat is too small for wide islands. Semilocal functionals can make an oxide or a halide conduct too well."}, "layers_in_r²SCAN": {"lower Ru": {"crystal": "hcp", "surface_cells": 9, "principal_strains_in_the_plane_percent": [0.0, 0.0], "strain_along_the_normal_percent": 0.0}, "Si": {"atoms": {"Si": 4}, "atoms_per_nm2": 7.0, "range_of_their_heights_A": 2.23}, "upper Ru": {"crystal": "hcp", "surface_cells": 9, "principal_strains_in_the_plane_percent": [0.0, 0.0], "strain_along_the_normal_percent": 0.0, "least_angle_between_its_closest_rows_and_those_of_the_crystal_below_deg": 0}, "the_conductor's_atoms_at_the_join_beyond_two_perfect_faces": -4}, "resistance": {"by_method": {"r²SCAN": {"specific_resistance_fOhm_m2": 0.756, "conductance_per_fOhm_m2": 0.7433, "perfect_crystal's_ballistic_conductance_per_fOhm_m2": 1.7, "percent_of_channels_reflected": 56.2, "change_in_the_resistance_on_every_other_k_point_percent": -2.1}, "PBEsol": {"specific_resistance_fOhm_m2": 0.756, "conductance_per_fOhm_m2": 0.742, "perfect_crystal's_ballistic_conductance_per_fOhm_m2": 1.69, "percent_of_channels_reflected": 56.1, "change_in_the_resistance_on_every_other_k_point_percent": -1.9}, "LAK": {"specific_resistance_fOhm_m2": 0.762, "conductance_per_fOhm_m2": 0.7419, "perfect_crystal's_ballistic_conductance_per_fOhm_m2": 1.71, "percent_of_channels_reflected": 56.6, "change_in_the_resistance_on_every_other_k_point_percent": -2.3}}, "range_across_methods_as_percent_of_their_mean": 0.9, "what_it_adds_to_a_via_of_10_by_10_nm_in_r²SCAN_ohm": 7.56}, "adhesion": {"the weakest cut": {"work_of_separation_J_m2": {"r²SCAN": 4.64, "PBEsol": 4.98, "RPBE": 3.9}, "Si_atoms_on_each_half": {"lower": 1, "upper": 3}, "outer_layers_of_each_relaxed_half_ending_at_its_face": {"lower": "9 Ru / 8 Ru + 1 Si", "upper": "9 Ru / 6 Ru + 3 Si"}, "work_functions_of_the_parted_faces_in_r²SCAN_eV": {"lower half": 4.95, "upper half": 4.91}}}, "other_low_forms": [{"r²SCAN_energy_over_the_given_form_J_m2": 0.043, "r²SCAN_specific_resistance_fOhm_m2": 0.721}, {"r²SCAN_energy_over_the_given_form_J_m2": 0.079, "r²SCAN_specific_resistance_fOhm_m2": 0.652}], "with_copper_for_comparison": {"Cu(111) | about 7.5 Si atoms per nm² | Cu(111)": {"specific_resistance_fOhm_m2": {"r²SCAN": 0.29, "PBEsol": 0.276, "LAK": 0.309}, "work_of_separation_J_m2": {"r²SCAN": 2.47, "PBEsol": 2.7, "RPBE": 1.8}, "notes": ["On parting, 8 Cu of the leads moved by over 1 Å (up to 1.5), and the work includes whatever that rebuilding gains."]}}, "bonds_and_charges_in_r²SCAN": {"Si": {"its_atoms": {"Si": {"atoms": 4, "mean_bader_charge_e": 0.4}}, "their_neighbours": {"Si-Si": {"shortest_A": 3.05}, "Si-Ru": {"shortest_A": 2.52, "within_3.07_A": {"for_each_atom": 10.5, "mean_A": 2.64}}}, "the_leads'_atoms_within_its_range_of_heights": {"Ru": {"atoms": 14, "mean_bader_charge_e": -0.08}}, "the_leads'_atoms_that_it_touches_beyond_that_range": {"Ru": {"atoms": 9, "mean_bader_charge_e": -0.07}}}, "the leads' deeper relaxed planes": {"lower Ru": {"Ru": {"atoms": 15, "mean_bader_charge_e": 0.0}}, "upper Ru": {"Ru": {"atoms": 12, "mean_bader_charge_e": 0.0}}}, "net_bader_charge_e_per_nm2": {"Si": 2.8}}, "notes": ["From the bottom up, the repeat's layers of atoms around the Si are 9 Ru / 9 Ru / 8 Ru + 1 Si / 6 Ru + 3 Si / 9 Ru / 9 Ru, with 2.1, 2.1, 2.1, 2.1 and 2.1 Å between their mean heights. The plane there that the fewest bonds between the leads' atoms cross has 56% as many as in the lower crystal, counting a bond as fading from 2.72 to 3.04 Å."], "structure": {"about": "The relaxed slab. Its first 18 atoms and its next 18 are perfect crystal, which the lower and the upper lead continue.", "cell_A": [[8.1127, 0.0, 0.0], [-4.0563, 7.0258, 0.0], [0.0, 0.0, 35.0]], "atoms_A": [["Ru", 0.0, 0.0, 8.631], ["Ru", -1.352, 2.342, 8.631], ["Ru", -2.704, 4.684, 8.631], ["Ru", 2.704, 0.0, 8.631], ["Ru", 1.352, 2.342, 8.631], ["Ru", 0.0, 4.684, 8.631], ["Ru", 5.408, 0.0, 8.631], ["Ru", 4.056, 2.342, 8.631], ["Ru", 2.704, 4.684, 8.631], ["Ru", -2.704, 6.245, 6.5], ["Ru", 0.0, 1.561, 6.5], ["Ru", -1.352, 3.903, 6.5], ["Ru", 0.0, 6.245, 6.5], ["Ru", 2.704, 1.561, 6.5], ["Ru", 1.352, 3.903, 6.5], ["Ru", 2.704, 6.245, 6.5], ["Ru", 5.408, 1.561, 6.5], ["Ru", 4.056, 3.903, 6.5], ["Ru", -1.363, 3.908, 23.485], ["Ru", -2.715, 6.25, 23.485], ["Ru", -0.011, 1.566, 23.485], ["Ru", 1.341, 3.908, 23.485], ["Ru", -0.011, 6.25, 23.485], ["Ru", 2.693, 1.566, 23.485], ["Ru", 4.045, 3.908, 23.485], ["Ru", 2.693, 6.25, 23.485], ["Ru", 5.398, 1.566, 23.485], ["Ru", -2.715, 4.689, 25.616], ["Ru", -0.011, 0.005, 25.616], ["Ru", -1.363, 2.347, 25.616], ["Ru", -0.011, 4.689, 25.616], ["Ru", 2.693, 0.005, 25.616], ["Ru", 1.341, 2.347, 25.616], ["Ru", 2.693, 4.689, 25.616], ["Ru", 5.398, 0.005, 25.616], ["Ru", 4.045, 2.347, 25.616], ["Ru", 1.384, 2.325, 17.098], ["Ru", -0.042, 1.564, 14.977], ["Ru", -1.345, 3.898, 14.974], ["Ru", 0.024, 6.23, 14.986], ["Ru", 4.054, 3.961, 15.081], ["Ru", 1.327, 3.936, 14.977], ["Ru", 2.734, 6.226, 15.082], ["Ru", 5.432, 1.545, 14.987], ["Ru", -2.76, 6.213, 15.082], ["Ru", 4.053, 7.018, 12.898], ["Ru", -1.353, 2.34, 12.858], ["Ru", 5.395, 4.692, 12.918], ["Ru", 2.695, 0.002, 12.896], ["Ru", 1.356, 2.339, 12.869], ["Ru", 0.0, 4.685, 12.857], ["Ru", 5.417, -0.005, 12.876], ["Ru", 4.051, 2.349, 12.896], ["Ru", 2.709, 4.691, 12.899], ["Ru", -2.708, 6.243, 10.759], ["Ru", 0.002, 1.555, 10.732], ["Ru", -1.36, 3.907, 10.736], ["Ru", 0.0, 6.248, 10.751], ["Ru", 2.706, 1.56, 10.784], ["Ru", 1.358, 3.903, 10.732], ["Ru", 2.709, 6.241, 10.766], ["Ru", 5.406, 1.559, 10.751], ["Ru", 4.054, 3.906, 10.759], ["Ru", 5.364, 0.027, 17.126], ["Ru", 6.731, 2.337, 17.121], ["Ru", -0.011, 4.713, 17.121], ["Ru", 2.744, 0.033, 17.103], ["Ru", 4.05, 2.294, 17.105], ["Ru", -1.347, 3.899, 19.281], ["Ru", -2.736, 6.237, 19.18], ["Ru", -0.004, 1.589, 19.267], ["Ru", 1.324, 3.891, 19.266], ["Ru", -0.016, 6.249, 19.254], ["Ru", 2.695, 1.565, 19.232], ["Ru", 4.046, 3.932, 19.181], ["Ru", 2.712, 6.239, 19.182], ["Ru", 5.398, 1.571, 19.255], ["Ru", 5.388, 4.695, 21.354], ["Ru", 8.103, -0.001, 21.342], ["Ru", 6.747, 2.344, 21.4], ["Ru", -0.009, 4.694, 21.399], ["Ru", 2.687, 0.004, 21.363], ["Ru", 1.349, 2.344, 21.394], ["Ru", 2.699, 4.692, 21.342], ["Ru", 5.4, 0.004, 21.357], ["Ru", 4.044, 2.354, 21.363], ["Si", -2.523, 4.582, 17.151], ["Si", 2.693, 1.564, 14.935], ["Si", 2.509, 4.598, 17.161], ["Si", -0.022, 0.213, 17.161]]}, "run_times": ["r²SCAN relaxation of a bulk crystal, in our DFT code (2 atoms): 7 s on 8 vCPUs (AMD EPYC).", "r²SCAN relaxation of the bulk crystals on their common plane lattice, in our DFT code (2 atoms): 11 s on 8 vCPUs (AMD EPYC).", "search for the stack's forms with the learned potentials PET-MAD-XS and PET-MAD, 7 runs (90 to 99 atoms): 868 to 3,086 s each on 16 vCPUs (AMD EPYC, Intel Xeon).", "r²SCAN relaxation of the stack, in our DFT code, 13 runs (89 to 99 atoms): 12 to 24 s each on one H200.", "r²SCAN single point of a strained bulk crystal, in our DFT code (2 atoms): 19 s on 8 vCPUs (AMD EPYC).", "r²SCAN single point, in our DFT code, 5 runs (45 to 90 atoms): 28 to 42 s each on one H200.", "search for the weakest cut with the learned potentials PET-MAD-XS and PET-MAD, 2 runs (90 atoms): 157 to 237 s each on 16 vCPUs (AMD EPYC, Intel Xeon).", "r²SCAN relaxation of one of the parted halves, in our DFT code, 11 runs (45 to 54 atoms): 7 to 17 s each on one H200.", "r²SCAN relaxation of one of the parted halves, in our DFT code (36 atoms): 54 s on 16 vCPUs (AMD EPYC).", "PBEsol relaxation of a bulk crystal, in our DFT code (2 atoms): 10 s on 8 vCPUs (AMD EPYC).", "PBEsol single point, in our DFT code, 3 runs (45 to 90 atoms): 13 to 23 s each on one H200.", "RPBE relaxation of a bulk crystal, in our DFT code (2 atoms): 7 s on 8 vCPUs (AMD EPYC).", "RPBE single point, in our DFT code, 3 runs (45 to 90 atoms): 16 to 24 s each on one H200.", "r²SCAN transmission in our DFT code, 3 runs (189 atoms): 92 to 97 s each on one H200.", "PBEsol transmission in our DFT code (189 atoms): 81 s on one H200.", "LAK transmission in our DFT code (189 atoms): 113 s on one H200."]}